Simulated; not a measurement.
{"formula": "KZnAsSe3", "space_group": "P2_1/m", "property": "relaxed structure and formation energy", "method": {"name": "r²SCAN+rVV10", "program": "dft"}, "notes": ["A learned potential took the relaxation's first steps, and DFT finished it. No distortion of lower symmetry was looked for, except any that an order of spins or orbitals brings, so the crystal may be unstable against one.", "The hull is built from a list of measured and predicted phases of these elements, in the same method. Most of those were relaxed by a learned potential and then loosely by DFT, which in a few left the potential's cell as it was.", "A label such as Se1 counts that element's sites, in the structure's order.", "The formation energy is relative to bcc K, hcp Zn, grey As and trigonal Se.", "Our list of phases has no other structure of this formula, so none was compared.", "The gap in r²SCAN+rVV10 is typically 20 to 30% too narrow, by our tests."], "structure": {"cell": {"a": 8.821, "b": 3.965, "c": 9.517, "beta": 107.24}, "sites": [["K", "2e", 0.2011, 0.25, 0.2447], ["Zn", "2e", 0.0895, 0.25, 0.6112], ["As", "2e", 0.6647, 0.25, 0.1166], ["Se", "2e", 0.1282, 0.25, 0.8776], ["Se", "2e", 0.5465, 0.25, 0.853], ["Se", "2e", 0.7953, 0.25, 0.4725]], "relaxed_in": "r²SCAN+rVV10", "before_relaxation": {"source": "a calculated one from the Alexandria database", "space_group": "P2_1/m", "cell": {"a": 9.116, "b": 4.02, "c": 9.72, "beta": 107.31}, "sites": [["K", "2e", 0.1959, 0.25, 0.2385], ["Zn", "2e", 0.0899, 0.25, 0.6088], ["As", "2e", 0.66, 0.25, 0.1203], ["Se", "2e", 0.1381, 0.25, 0.8742], ["Se", "2e", 0.5487, 0.25, 0.8579], ["Se", "2e", 0.8001, 0.25, 0.4771]]}}, "values": {"formation_energy_eV_per_atom": -0.708, "energy_above_hull_meV_per_atom": 43, "cohesive_energy_eV_per_atom": 3.0, "band_gap_eV": 1.41, "gap_is_direct": false, "least_direct_gap_eV": 1.68, "density_g_per_cm3": 4.35, "volume_Å3_per_atom": 26.49, "magnetic_order": "none", "dimensions_of_bonding": 3, "is_polar": false, "nearest_neighbours_Å": {"As–Se": 2.41, "Zn–Se": 2.46, "K–Se": 3.31}, "neighbours": {"K": "7 Se at 3.31 to 3.42 Å", "Zn": "4 Se (1 at 2.46, 2 at 2.47 and 1 at 2.54 Å) and 2 Zn at 2.99 Å [ZnSe₄ tetrahedron, angles 107 to 113°]", "As": "5 Se (1 at 2.41, 2 at 2.69 and 2 at 2.79 Å) [AsSe₅ square pyramid]", "Se1": "1 Zn at 2.46 Å, 2 As at 2.69 Å and 3 K (1 at 3.36 and 2 at 3.42 Å)", "Se2": "3 As (1 at 2.41 and 2 at 2.79 Å) and 2 K at 3.31 Å", "Se3": "3 Zn (2 at 2.47 and 1 at 2.54 Å) and 2 K at 3.34 Å"}, "shortest_distances_of_other_pairs_Å": {"K–Zn": 3.8, "K–K": 3.97}, "lowest_mixture_of_other_formulas": [{"formula": "KAsSe2", "space_group": "Cc", "share_of_atoms": 0.667, "formation_energy_eV_per_atom": -0.713, "structure_is_from": "the Materials Project"}, {"formula": "ZnSe", "space_group": "F-43m", "share_of_atoms": 0.333, "formation_energy_eV_per_atom": -0.828, "structure_is_from": "the Materials Project"}], "energy_above_that_mixture_meV_per_atom": 43}, "notes_on_the_results": {"notes": ["Through its 4 Se, Zn shares edges with 2 Zn, and corners with 2 Zn (Zn–Se–Zn 107°) and 2 As. Through its 5 Se, As shares edges with 4 As, and corners with 2 Zn. That count leaves out K.", "No moments survive from a start with parallel spins.", "The band gap is indirect, from a point near k = (0, 0.17, 0.5) to the zone-boundary point k = (0.5, 0, 0). The least direct gap lies at the zone-boundary point k = (0.5, 0, 0). Here k is in the reciprocal axes of the conventional cell."], "on_the_method": {"known_error": "On compounds with a large volume per atom in our tests, it missed measured formation enthalpies by 0.06 eV per atom and volumes by 1.7% on average. Its competing phases and elements may have used any of our builds. Put on one zero, their energies agreed within 0.13 meV per atom in nine of ten, but about one magnetic run in fifty ended in another state."}}, "run_times": {"relaxation_and_ground_state": ["The learned potential PET-MAD, first guess at the structure, which DFT may not use (12 atoms): 11 s on 4 vCPUs (Intel Xeon).", "r²SCAN+rVV10 single point (12 atoms, 30 k-points, spin-polarised): 29 s on 4 vCPUs (Intel Xeon).", "r²SCAN+rVV10 single point (12 atoms, 120 k-points): 9 s on 16 vCPUs (Intel Xeon).", "r²SCAN+rVV10 relaxation (12 atoms, 30 k-points, 8 steps): 18 s on 16 vCPUs (Intel Xeon).", "r²SCAN+rVV10 single point with band energies, 2 runs (12 atoms, 36 k-points): 5 s (bands at 44 k-points) and 17 s (bands at 87 k-points) on 16 vCPUs.", "r²SCAN+rVV10 single point with band energies, 2 runs (12 atoms, 36 k-points, bands at 15 k-points): 21 to 22 s each on 4 vCPUs (Intel Xeon).", "Together these used 19 vCPU-minutes."]}}